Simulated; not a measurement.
{"series": "Capture at the (0/-1) level of O_i in crystalline InGaZnO₄, with Ga and Zn ordered in rows, alone and with a neighbouring defect", "what_changes": "the neighbour", "about": "These values are gathered from the members' own records, and the series may have further members that aren't given here. A pair of members is compared in the methods that have both. The methods disagree on it if two put it in opposite orders, each by more than any stated margin, and it's otherwise too close to tell if one is within that margin. Signs are counted likewise. A percentage is null where the mean size is within the margin. Agreement between methods doesn't show that they're right.", "quantities": [{"quantity": "the level above the valence band, in eV", "methods_and_checks": ["DFT, in supercells of 120 to 224 sites, with the screened hybrid HSE06, r²SCAN with 1/ε∞ of exact exchange (DD-r²SCAN), the middle-range hybrid HISS and plain r²SCAN. Each has its own band edges and its own curves, along the line between the two charges' minima. A small v is a vacancy. HSE06's levels passed their lab check, missing 55 measured ones, mostly in Si, Ge and GaN, by 0.13 eV on average (10% of the gap), while HISS's and r²SCAN's failed it. HSE06's differences within a host missed by 0.14 eV, nearly their own mean size, its only three in oxides were about 0.4 eV too shallow, and no gate oxide or silicon nitride was checked."], "members": [{"member": "H_i–O_i", "note": "0 is never the stable charge. Its own record has further notes.", "HSE06": 1.36, "DD-r²SCAN": 1.98, "HISS": 1.87, "r²SCAN": 0.61}, {"member": "Al_Zn–O_i", "note": "0 is never the stable charge.", "HSE06": 1.82, "DD-r²SCAN": 2.4, "HISS": 2.27, "r²SCAN": 0.98}, {"member": "Si_Ga–O_i", "note": "0 is never the stable charge. Its own record has further notes.", "HSE06": 1.67, "DD-r²SCAN": 2.27, "HISS": 2.17, "r²SCAN": 0.81}, {"member": "Ga_Zn–O_i", "note": "0 is never the stable charge.", "HSE06": 1.71, "DD-r²SCAN": 2.29, "HISS": 2.17, "r²SCAN": 0.9}, {"member": "Sn_Ga–O_i", "note": "0 is never the stable charge.", "HSE06": 1.7, "DD-r²SCAN": 2.28, "HISS": 2.16, "r²SCAN": 0.91}, {"member": "Hf_In–O_i", "note": "It lies on site 2 of In's 2 kinds (6 O at a mean 2.19 Å in the crystal). 0 is never the stable charge.", "HSE06": 2.31, "DD-r²SCAN": 2.92, "HISS": 2.81, "r²SCAN": 1.43}], "agreement": {"margin": 0.03, "all methods": {"on_each_member's_sign": {"agree": 6, "disagree": 0}, "on_each_pair's_order": {"agree": 12, "disagree": 0, "too_close_to_tell": 3}}, "DD-r²SCAN against HSE06": {"on_each_member's_sign": {"agree": 6, "disagree": 0}, "on_each_pair's_order": {"agree": 12, "disagree": 0, "too_close_to_tell": 3}, "mean_difference": 0.595, "mean_absolute_difference_as_percent_of_the_mean_size": 33.8, "mean_absolute_difference_in_changes_between_members_as_percent_of_their_mean_size": 6.0}, "HISS against HSE06": {"on_each_member's_sign": {"agree": 6, "disagree": 0}, "on_each_pair's_order": {"agree": 12, "disagree": 0, "too_close_to_tell": 3}, "mean_difference": 0.48, "mean_absolute_difference_as_percent_of_the_mean_size": 27.2, "mean_absolute_difference_in_changes_between_members_as_percent_of_their_mean_size": 8.8}, "r²SCAN against HSE06": {"on_each_member's_sign": {"agree": 6, "disagree": 0}, "on_each_pair's_order": {"agree": 13, "disagree": 0, "too_close_to_tell": 2}, "mean_difference": -0.822, "mean_absolute_difference_as_percent_of_the_mean_size": 46.6, "mean_absolute_difference_in_changes_between_members_as_percent_of_their_mean_size": 17.1}}}, {"quantity": "the mean of the two charges' relaxation energies, in eV", "methods_and_checks": ["DFT, in supercells of 120 to 224 sites, with the screened hybrid HSE06, r²SCAN with 1/ε∞ of exact exchange (DD-r²SCAN), the middle-range hybrid HISS and plain r²SCAN. Each has its own band edges and its own curves, along the line between the two charges' minima. A small v is a vacancy. These missed their lab check: 20 in HSE06, mostly in GaN, were too large by 0.17 eV on average (53% of their mean), as an offset and not a factor, though changes within a host were good to 28%."], "members": [{"member": "H_i–O_i", "note": "0 is never the stable charge. Its own record has further notes.", "HSE06": 1.32, "DD-r²SCAN": 1.48, "HISS": 1.61, "r²SCAN": 0.85}, {"member": "Al_Zn–O_i", "note": "0 is never the stable charge.", "HSE06": 1.57, "DD-r²SCAN": 1.68, "HISS": 1.8, "r²SCAN": 1.16}, {"member": "Si_Ga–O_i", "note": "0 is never the stable charge. Its own record has further notes. r²SCAN's rests on an extended curve.", "HSE06": 1.72, "DD-r²SCAN": 1.86, "HISS": 1.98, "r²SCAN": 1.22}, {"member": "Ga_Zn–O_i", "note": "0 is never the stable charge.", "HSE06": 1.5, "DD-r²SCAN": 1.62, "HISS": 1.73, "r²SCAN": 1.07}, {"member": "Sn_Ga–O_i", "note": "0 is never the stable charge.", "HSE06": 1.37, "DD-r²SCAN": 1.45, "HISS": 1.51, "r²SCAN": 1.09}, {"member": "Hf_In–O_i", "note": "It lies on site 2 of In's 2 kinds (6 O at a mean 2.19 Å in the crystal). 0 is never the stable charge.", "HSE06": 1.51, "DD-r²SCAN": 1.62, "HISS": 1.7, "r²SCAN": 1.22}], "agreement": {"margin": 0.03, "all methods": {"on_each_member's_sign": {"agree": 6, "disagree": 0}, "on_each_pair's_order": {"agree": 10, "disagree": 2, "too_close_to_tell": 3}}, "DD-r²SCAN against HSE06": {"on_each_member's_sign": {"agree": 6, "disagree": 0}, "on_each_pair's_order": {"agree": 13, "disagree": 0, "too_close_to_tell": 2}, "mean_difference": 0.12, "mean_absolute_difference_as_percent_of_the_mean_size": 8.0, "mean_absolute_difference_in_changes_between_members_as_percent_of_their_mean_size": 19.2}, "HISS against HSE06": {"on_each_member's_sign": {"agree": 6, "disagree": 0}, "on_each_pair's_order": {"agree": 13, "disagree": 1, "too_close_to_tell": 1}, "mean_difference": 0.223, "mean_absolute_difference_as_percent_of_the_mean_size": 14.9, "mean_absolute_difference_in_changes_between_members_as_percent_of_their_mean_size": 36.8}, "r²SCAN against HSE06": {"on_each_member's_sign": {"agree": 6, "disagree": 0}, "on_each_pair's_order": {"agree": 11, "disagree": 1, "too_close_to_tell": 3}, "mean_difference": -0.397, "mean_absolute_difference_as_percent_of_the_mean_size": 26.5, "mean_absolute_difference_in_changes_between_members_as_percent_of_their_mean_size": 63.6}}}, {"quantity": "the classical barrier to capturing an electron, in eV, where the level is in the gap and the curves give one under 2.5", "methods_and_checks": ["DFT, in supercells of 120 to 224 sites, with the screened hybrid HSE06, r²SCAN with 1/ε∞ of exact exchange (DD-r²SCAN), the middle-range hybrid HISS and plain r²SCAN. Each has its own band edges and its own curves, along the line between the two charges' minima. A small v is a vacancy. These missed their lab check: half of 16 in HSE06 were 0.12 to 2.3 eV where the measured activation energy is under 0.09, so a high one doesn't show that the real capture is slow."], "members": [{"member": "H_i–O_i", "note": "0 is never the stable charge. Its own record has further notes.", "HSE06": 0.0, "DD-r²SCAN": 0.03, "HISS": 0.03, "r²SCAN": 0.0}, {"member": "Al_Zn–O_i", "note": "0 is never the stable charge.", "HSE06": 0.05, "DD-r²SCAN": 0.01, "HISS": 0.01, "r²SCAN": 0.06}, {"member": "Si_Ga–O_i", "note": "0 is never the stable charge. Its own record has further notes.", "HSE06": 0.09, "DD-r²SCAN": 0.02, "HISS": 0.02}, {"member": "Ga_Zn–O_i", "note": "0 is never the stable charge.", "HSE06": 0.03, "DD-r²SCAN": 0.0, "HISS": 0.0, "r²SCAN": 0.03}, {"member": "Sn_Ga–O_i", "note": "0 is never the stable charge.", "HSE06": 0.01, "DD-r²SCAN": 0.01, "HISS": 0.01, "r²SCAN": 0.03}, {"member": "Hf_In–O_i", "note": "It lies on site 2 of In's 2 kinds (6 O at a mean 2.19 Å in the crystal). 0 is never the stable charge.", "DD-r²SCAN": 0.05, "HISS": 0.05}]}, {"quantity": "the classical barrier to capturing a hole, in eV, where the level is in the gap and the curves give one under 2.5", "methods_and_checks": ["DFT, in supercells of 120 to 224 sites, with the screened hybrid HSE06, r²SCAN with 1/ε∞ of exact exchange (DD-r²SCAN), the middle-range hybrid HISS and plain r²SCAN. Each has its own band edges and its own curves, along the line between the two charges' minima. A small v is a vacancy. These missed their lab check: half of 16 in HSE06 were 0.12 to 2.3 eV where the measured activation energy is under 0.09, so a high one doesn't show that the real capture is slow."], "members": [{"member": "H_i–O_i", "note": "0 is never the stable charge. Its own record has further notes. DD-r²SCAN's and HISS's rest on an extended curve. In HSE06 the carrier moves to other atoms on the way to the valence band, and the curves follow it.", "HISS": 0.07, "r²SCAN": 0.01}, {"member": "Al_Zn–O_i", "note": "0 is never the stable charge. r²SCAN's rests on an extended curve.", "r²SCAN": 0.0}, {"member": "Si_Ga–O_i", "note": "0 is never the stable charge. Its own record has further notes. HSE06's, DD-r²SCAN's, HISS's and r²SCAN's rest on an extended curve.", "HSE06": 0.03, "HISS": 0.06, "r²SCAN": 0.01}, {"member": "Ga_Zn–O_i", "note": "0 is never the stable charge. r²SCAN's rests on an extended curve.", "r²SCAN": 0.0}, {"member": "Sn_Ga–O_i", "note": "0 is never the stable charge. HSE06's, DD-r²SCAN's, HISS's and r²SCAN's rest on an extended curve.", "HSE06": 0.07, "r²SCAN": 0.0}, {"member": "Hf_In–O_i", "note": "It lies on site 2 of In's 2 kinds (6 O at a mean 2.19 Å in the crystal). 0 is never the stable charge. HSE06's and r²SCAN's rest on an extended curve.", "r²SCAN": 0.04}]}]}